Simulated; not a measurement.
{"formula": "Ti3Al2Sn", "space_group": "Cmmm", "property": "relaxed structure and formation energy", "method": {"name": "r²SCAN", "program": "dft", "known_error": "On alloys and other crystals with few anions or none in our tests, it missed measured formation enthalpies by 0.05 eV per atom and volumes by 1.5% on average. Its competing phases and elements may have used any of our builds. Put on one zero, their energies agreed within 0.13 meV per atom in nine of ten, but about one magnetic run in fifty ended in another state."}, "notes": ["A learned potential took the relaxation's first steps, and DFT finished it. No distortion of lower symmetry was looked for, except any that an order of spins or orbitals brings, so the crystal may be unstable against one.", "The values with spin–orbit coupling rest on a further run, with no atom moved and the spins started along c. All the others leave it out.", "The hull is built from a list of measured and predicted phases of these elements, in the same method. Most of those were relaxed by a learned potential and then loosely by DFT, which in a few left the potential's cell as it was.", "In our tests the cohesive energies of 22 transition metals missed by 0.4 eV per atom on average, and a compound carries its elements' errors in proportion.", "The states at the Fermi level are averaged over about 0.1 eV.", "A label such as Ti1 counts that element's sites, in the structure's order.", "The formation energy is relative to ω-Ti (lower in r²SCAN than its usual form), fcc Al and grey Sn.", "Our list of phases has no other structure of this formula, so none was compared.", "r²SCAN puts grey tin, the reference for Sn, about 0.1 eV per atom too far below white tin, the metal (against the real difference in Mehl et al., arXiv:2010.07168). So a metal's formation energy can be about 0.1 eV too high for each Sn atom, as our fit to measured intermetallics also finds, with a wide scatter. That changes its energy above the hull only where elemental Sn is a competing phase."], "caution": "Some of these results are doubtful; see the notes after them.", "values": {"formation_energy_eV_per_atom": -0.405, "energy_above_hull_meV_per_atom": 38, "cohesive_energy_eV_per_atom": 4.49, "band_gap_eV": 0.0, "states_at_fermi_level_per_eV_per_atom": 0.54, "unenhanced_sommerfeld_coefficient_mJ_per_K2_per_mol_of_atoms": 1.27, "density_g_per_cm3": 5.14, "volume_Å3_per_atom": 17.03, "magnetic_order": "antiferromagnetic", "kind_of_order_is_decided_in_this_method": false, "net_moment_μB_per_formula_unit": 0.0, "formation_energy_with_spin_orbit_eV_per_atom": -0.405, "band_gap_with_spin_orbit_eV": 0.0, "states_at_fermi_level_with_spin_orbit_per_eV_per_atom": 0.54, "dimensions_of_bonding": 3, "is_polar": false, "nearest_neighbours_Å": {"Al–Al": 2.76, "Ti–Ti": 2.82, "Ti–Sn": 2.9}, "neighbours": {"Ti1": "4 Ti at 2.89 Å, 4 Sn at 2.90 Å and 4 Al at 2.96 Å [cuboctahedron]", "Ti2": "4 Ti (2 at 2.82 and 2 at 2.89 Å), 6 Al (2 at 2.82 and 4 at 2.90 Å) and 2 Sn at 2.92 Å [cuboctahedron]", "Al": "2 Al at 2.76 Å, 8 Ti (2 at 2.82, 4 at 2.90 and 2 at 2.96 Å) and 2 Sn at 2.93 Å [cuboctahedron]", "Sn": "8 Ti (4 at 2.90 and 4 at 2.92 Å) and 4 Al at 2.93 Å [cuboctahedron]"}, "lowest_mixture_of_other_formulas": [{"formula": "Ti5AlSn3", "space_group": "P6_3/mcm", "share_of_atoms": 0.5, "formation_energy_eV_per_atom": -0.432, "structure_is_by_analogy": true}, {"formula": "TiAl", "space_group": "P4/mmm", "share_of_atoms": 0.333, "formation_energy_eV_per_atom": -0.444, "structure_is_from": "the Materials Project"}, {"formula": "TiAl2", "space_group": "I4_1/amd", "share_of_atoms": 0.167, "formation_energy_eV_per_atom": -0.471, "structure_is_from": "the Materials Project"}], "energy_above_that_mixture_meV_per_atom": 38}, "structure": {"cell": {"a": 4.052, "b": 12.19, "c": 4.137}, "sites": [["Ti", "2a", 0, 0, 0], ["Ti", "4i", 0, 0.3304, 0], ["Al", "4j", 0, 0.1732, 0.5], ["Sn", "2c", 0.5, 0, 0.5]], "relaxed_in": "r²SCAN", "before_relaxation": {"source": "a calculated one from the Alexandria database", "space_group": "Cmmm", "cell": {"a": 4.063, "b": 12.204, "c": 4.144}, "sites": [["Ti", "2a", 0, 0, 0], ["Ti", "4i", 0, 0.33, 0], ["Al", "4j", 0, 0.1733, 0.5], ["Sn", "2c", 0.5, 0, 0.5]]}}, "notes_on_the_results": {"notes": ["The magnetic order is undecided, since the lowest states are too close to rank with confidence. Only some starts reach its moments, and DFT often gives such a metal moments that the real one lacks, so this one's may not be real."]}, "run_times": {"relaxation_and_ground_state": ["The learned potential PET-MAD, first guess at the structure, which DFT may not use (6 atoms): 13 s on 4 vCPUs (AMD EPYC).", "r²SCAN single point, 16 runs: from 5 s (6 atoms, 288 k-points, light settings) to 32 s (6 atoms, 864 k-points, spin-polarised) on 4 vCPUs (AMD EPYC), summing to 3.9 min.", "r²SCAN single point, 5 runs (12 atoms, spin-polarised): from 8 s (144 k-points, light settings) to 15 s (432 k-points) on 16 vCPUs (AMD EPYC), summing to 49 s.", "r²SCAN relaxation, 2 runs (6 atoms, 378 k-points, 5 steps): 13 to 15 s each on 4 vCPUs (AMD EPYC).", "r²SCAN relaxation (12 atoms, 432 k-points, spin-polarised, 5 steps): 25 s on 16 vCPUs (AMD EPYC).", "r²SCAN single point with band energies (12 atoms, 432 k-points, bands at 193 k-points, spin-polarised): 24 s on 16 vCPUs (AMD EPYC).", "r²SCAN single point with density of states (12 atoms, 128 k-points, 1,024-point k-mesh for the density of states, spin-polarised): 17 s on 16 vCPUs (AMD EPYC).", "r²SCAN+SOC single point with density of states (12 atoms, 128 k-points, 1,024-point k-mesh for the density of states): 50 s on 16 vCPUs (AMD EPYC).", "Together these used 62 vCPU-minutes."]}}